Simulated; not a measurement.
{"formula": "MgZnTe2", "space_group": "P-4m2", "property": "Raman spectrum", "method": {"name": "harmonic modes at Γ, from force constants by displacements in r²SCAN+rVV10, and Born charges and Raman tensors by perturbation theory in r²SCAN, with Placzek's formula for a powder's areas at 532 nm and 300 K, off resonance", "program": "The DFT code, with our own scripts for the modes, their symmetries and their areas", "known_error": "In our tests on 40 insulators, half of 110 measured Raman lines were met within 1.4%, and nine in ten within 7%; the line of largest area was the one that is measured strongest in 8 of 10 crystals (whose spectra we took from memory), and no efficiency was set against a measured one."}, "notes": ["Strongest means of largest area. Widths aren't calculated, and a narrow line may stand taller.", "Only a few kinds of bond are examined in naming a mode's motion, so it may also stretch others.", "The values leave out spin–orbit coupling.", "The remaining notes are on the crystal's structure and ground state.", "The gap in r²SCAN+rVV10 is typically 20 to 30% too narrow, by our tests.", "With spin–orbit coupling a gap in r²SCAN+rVV10 is usually too narrow, so it needn't be nearer the real one than the gap without."], "caution": "Some of these results are doubtful; see the notes after them.", "structure": {"cell": {"a": 4.409, "c": 6.319}, "sites": [["Mg", "1a", 0, 0, 0], ["Zn", "1c", 0.5, 0.5, 0.5], ["Te", "2g", 0, 0.5, 0.2651]], "relaxed_in": "r²SCAN+rVV10", "starting_structure": "a calculated one, made by putting other elements into a structure from the Materials Project or the Crystallography Open Database and relaxing it with the learned potential PET-OMat"}, "values": {"lines_allowed_by_symmetry": 6, "strongest_line_cm-1": 55, "strongest_line_percent_of_area": 70, "strongest_line_efficiency_1e-9_per_cm_per_sr": 91, "total_efficiency_1e-9_per_cm_per_sr": 130, "lines": [{"frequency_cm-1": 55, "symmetry": "E", "area_percent_of_strongest": 100, "kinetic_energy_and_motion": "Te 69%, Zn 21%"}, {"frequency_cm-1": 135, "symmetry": "A1", "area_percent_of_strongest": 29, "kinetic_energy_and_motion": "Te 100%"}, {"frequency_cm-1": 165, "symmetry": "E", "area_percent_of_strongest": 3, "kinetic_energy_and_motion": "Zn 60%, Te 40%; stretches Zn–Te"}, {"frequency_cm-1": 173, "symmetry": "B2", "area_percent_of_strongest": 2, "kinetic_energy_and_motion": "Zn 79%, Te 21%; stretches Zn–Te"}, {"frequency_cm-1": 249, "symmetry": "E", "area_percent_of_strongest": 8, "kinetic_energy_and_motion": "Mg 83%, Te 17%; stretches Mg–Te"}, {"frequency_cm-1": 280, "symmetry": "B2", "area_percent_of_strongest": 1, "kinetic_energy_and_motion": "Mg 93%; stretches Mg–Te"}], "optical_modes_by_where_symmetry_allows_them": {"Raman": "A1", "Raman and infrared": "2B2 + 3E"}, "mean_electronic_permittivity": 6.26}, "ground_state": {"method": "r²SCAN+rVV10", "program": "dft", "energy_above_hull_meV_per_atom": 21, "magnetic_order": "none"}, "notes_on_the_results": {"notes": ["With a least direct gap of only 2.11 eV in r²SCAN+rVV10, the Raman strengths are rough, and in our test a gap of 1.2 eV gave ZnO the wrong strongest line. They grow fast as a gap narrows, so any error in the gap shows in them, and a laser of 2.33 eV that is near the real gap, or above it, gives other strengths, by resonance.", "Polar modes are given at their transverse frequencies, with only the Raman area that is scattered within about 15 cm⁻¹ of those. Their longitudinal and oblique waves scatter at other frequencies, up to 306 cm⁻¹, and are left out of the lines, the total and the shares.", "A separate calculation of its harmonic spectrum, by frozen waves, found no imaginary mode at its own wavevectors.", "The remaining notes are on the crystal's structure and ground state.", "Another structure of this formula, one from Alexandria in space group I-42d, lies 6 meV per atom below the crystal."]}, "run_times": {"this_property": ["r²SCAN+rVV10 finite-difference Γ-point phonons with their ground state (4 atoms, 108 k-points): 22 s on 4 vCPUs (AMD EPYC).", "r²SCAN DFPT permittivity and Born charges with their ground state (4 atoms, 108 k-points, 500-point k-mesh for the density and further k-points of its own for the field's response): 49 s on 4 vCPUs (Intel Xeon 6975P-C).", "r²SCAN DFPT Raman tensors and χ⁽²⁾ with their ground state (4 atoms, 100 k-points, 486-point k-mesh for the density and further k-points of its own for the field's response): 2.2 min on 16 vCPUs (AMD EPYC).", "Together these used 41 vCPU-minutes."]}}